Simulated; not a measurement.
{"material": "amorphous SiO₂/largely crystalline HfO₂ with an oxide layer of 75% Sc and 25% Sm", "family": "dipole layers between amorphous silica and largely crystalline hafnia", "design": {"dopant": "Sm", "codopant": "Sc", "share": 75}, "added_cations_1e14_per_cm2": {"Sc": 5.44, "Sm": 1.81}, "method": "Learned potentials made this structure. NEP89 quenched the two films, and PET-MAD relaxed them, and then, with every mass set to 25 u, melted the middle of the stack at 5000 K, held it at 3200 K for 4.5 ps, cooled it to 1400 K in 9 ps and then to 100 K, and relaxed it. r²SCAN in our DFT code at 500 eV (PAW, Γ point, dipole correction) then relaxed it for up to 12 steps, towards 0.12 eV/Å. Atoms tagged 0 stayed where the potentials put them, and those tagged 2 moved as one body. The undoped stacks' and crystalline oxides' values were calculated beforehand in our DFT code, with the same PAW files. A threshold shift is the vacuum step of a blank, which is the same stack with a layer of HfO₂, less this stack's. The learned potential is poor for open 4f shells, so it melted Y in place of Sm, and only the DFT relaxation tells the two apart. There Sm is trivalent, with its 4f electrons held in the core, so their levels are left out of the gap.", "check_against_measurements": "This method missed its check: for six elements, differences between mean shifts were 0.32 V off, where 0.25 was allowed and predicting no change gives 0.44. That supports a large change's direction, and not its size. The other quantities are unchecked. Measured with Sc alone, in other stacks: −0.05 V for a whole film of its oxide, with fixed charge taken out (Adachi et al., ECS Transactions 11(4), 157, 2007). No measured shift was compared for Sm.", "limits": "There is no silicon channel, gate metal or fixed charge, and the layer was put at the interface by hand. The potentials have no explicit long-range electrostatics. PET-MAD's energies favour large dipoles more than r²SCAN's do, so it probably exaggerates differences between layers. The slab's free faces can set its gap. The melt's height is fixed by an assumed volume for each oxide, which the added thickness mostly repeats.", "note": "This is one small glass. Its step scatters from glass to glass by 0.6 to 1.2 V, depending on the layer, so only the mean of many is a prediction. A state's shares are as our DFT code divides it among the atoms, and another division would give other shares.", "caution": "Some of these results are doubtful; see the notes after them.", "zero_of_the_shifts": "The blank only adds HfO₂ to HfO₂, which should shift nothing, yet its vacuum step lies 0.26 ± 0.05 V from that of the stack with no layer, for an unknown cause. So the zero of these shifts is unsure by about that much, and those from the blank were mostly more negative than the measured ones. This layer's mean shift is negative from the blank and positive from the stack with no layer, so the calculation doesn't show which way it moves a threshold.", "threshold_shift_of_all_cells_V": {"mean": -0.193, "standard_error": 0.064, "cells": 128, "mean_from_the_stack_with_no_layer": 0.072}, "r2SCAN": {"vacuum_step_hafnia_less_silica_eV": -1.397, "slab_gap_eV": 4.421, "highest_filled_state_shares": {"O": 0.96, "Si": 0.0, "Hf": 0.04, "Sm": 0.0, "Sc": 0.0}, "lowest_empty_state_shares": {"O": 0.33, "Si": 0.0, "Hf": 0.35, "Sm": 0.15, "Sc": 0.16}, "threshold_shift_V": -0.444, "largest_force_left_eV_per_angstrom": 0.11, "dopants": {"Sc": {"effective_coordination_number": 5.01, "oxygen_bond_angstrom": 2.076, "share_of_its_oxygens_on_Si": 0.5, "share_of_its_oxygens_on_Hf": 0.5}, "Sm": {"effective_coordination_number": 5.35, "oxygen_bond_angstrom": 2.323, "share_of_its_oxygens_on_Si": 0.25, "share_of_its_oxygens_on_Hf": 0.75}}, "Si_O_Si_bridges": 42, "oxygens_on_one_Si": 12, "O_O_bonds": 0}, "structure_from_the_learned_potentials": {"cell_angstrom": [10.5, 10.5, 29.0], "elements": "O Si O Si O O Si Si O Si O Si O O O O Si O O O O Si Si O O O Si O O O O O Si O O O O Si O O O O Si O O Si Si Si O O O Si O O Si O O O O O O Si Si O O O O O Si Si Si Si O Hf O O Hf O O O Hf Hf O O O Hf O Hf O Hf O O Hf O O O O Hf O O O O O Hf Hf O O Hf Hf O O Hf Hf O Hf O O Hf O O O O O O O O Hf O Hf O Hf O O O O O O Hf O O O Hf Hf Hf O Sm Sc O Sc O O Sc O O O O Sc O Sc Sc O Sm O O", "tags": "00111000011111000101011110011001010101110110101111110011011000000000001111222222211212111121222212111111212122222222212111122221112212121111211111111111111111111111", "positions_angstrom": [[10.264, 2.8, 5.453], [2.263, 7.018, 6.997], [5.43, 6.351, 14.879], [7.323, 0.025, 12.34], [3.536, 8.19, 10.888], [3.798, 2.827, 8.242], [10.419, 5.594, 7.492], [8.931, 3.667, 5.961], [3.517, 6.931, 5.994], [5.348, 6.479, 13.284], [5.972, 2.132, 9.702], [4.321, 2.419, 9.735], [7.684, 4.164, 11.7], [4.085, 0.796, 10.061], [2.628, 7.058, 8.577], [5.298, 7.05, 7.818], [6.586, 6.3, 8.41], [2.141, 7.231, 12.8], [7.691, 7.498, 8.475], [8.758, 6.481, 10.65], [1.378, 5.684, 6.814], [9.852, 1.522, 11.148], [3.279, 8.33, 12.509], [9.207, 2.238, 9.853], [0.281, 0.238, 10.862], [4.754, 1.205, 6.3], [3.985, 2.627, 6.638], [6.608, 10.231, 10.883], [4.133, 9.785, 16.119], [5.816, 10.239, 8.271], [1.142, 0.468, 6.083], [4.751, 8.021, 13.155], [9.658, 3.0, 8.523], [2.828, 9.704, 13.273], [2.437, 2.69, 6.089], [6.32, 0.96, 13.25], [10.167, 6.987, 8.269], [7.419, 5.662, 11.208], [3.736, 3.408, 10.88], [7.764, 9.379, 13.389], [7.506, 3.908, 5.175], [1.065, 8.115, 10.419], [5.698, 0.474, 9.739], [3.308, 9.922, 7.393], [0.252, 2.601, 11.908], [5.055, 7.336, 6.23], [0.361, 9.467, 9.861], [9.024, 7.447, 9.357], [6.395, 5.71, 9.912], [8.561, 1.127, 12.095], [9.317, 8.99, 9.733], [3.152, 4.678, 11.741], [1.452, 8.335, 6.489], [1.031, 9.946, 8.489], [2.423, 7.235, 10.159], [5.86, 3.071, 16.886], [5.306, 8.948, 6.007], [2.436, 5.685, 10.686], [6.75, 6.468, 12.463], [5.923, 6.235, 5.365], [10.247, 4.506, 8.675], [1.723, 9.815, 7.068], [6.281, 4.722, 5.936], [6.855, 5.044, 7.426], [4.933, 3.802, 6.008], [8.547, 2.899, 7.344], [9.44, 5.187, 6.271], [0.447, 2.175, 7.938], [0.943, 2.064, 6.368], [4.836, 10.209, 6.965], [6.808, 3.599, 15.711], [0.611, 3.38, 13.273], [1.083, 5.112, 15.836], [2.355, 9.579, 15.174], [0.646, 6.409, 23.762], [0.64, 8.851, 23.823], [9.395, 2.463, 23.4], [2.391, 6.458, 21.803], [4.141, 6.408, 23.76], [2.392, 1.211, 21.819], [2.391, 7.704, 23.392], [5.937, 6.78, 19.646], [9.93, 5.672, 17.862], [9.392, 9.183, 22.01], [0.622, 5.219, 20.158], [5.894, 2.463, 23.401], [5.984, 0.212, 18.056], [6.049, 1.413, 19.711], [10.028, 8.405, 17.254], [2.468, 6.765, 19.739], [5.889, 6.462, 21.802], [2.414, 2.929, 18.102], [0.645, 5.046, 22.285], [2.392, 3.929, 22.003], [7.643, 8.851, 23.825], [0.643, 3.608, 23.819], [5.82, 8.226, 18.016], [9.392, 7.707, 23.393], [5.736, 5.689, 18.045], [4.122, 7.929, 19.797], [7.665, 2.542, 19.542], [7.446, 8.345, 16.114], [4.376, 2.541, 19.684], [0.686, 9.477, 18.584], [4.142, 10.298, 22.301], [0.543, 7.792, 19.745], [9.395, 6.459, 21.806], [0.775, 4.036, 18.373], [7.644, 10.299, 22.303], [5.894, 3.934, 22.006], [7.644, 1.166, 23.778], [2.393, 2.461, 23.401], [0.642, 10.298, 22.302], [9.396, 3.929, 22.001], [7.646, 5.045, 22.282], [0.646, 1.164, 23.778], [4.141, 8.849, 23.821], [9.308, 1.494, 19.78], [4.144, 1.163, 23.776], [0.443, 2.436, 14.558], [4.123, 5.394, 20.126], [0.544, 2.563, 19.765], [0.67, 0.085, 20.244], [5.894, 9.187, 22.013], [7.646, 3.608, 23.816], [5.893, 1.215, 21.819], [5.892, 7.705, 23.392], [2.238, 5.611, 18.097], [7.664, 9.488, 17.988], [9.504, 0.252, 18.201], [4.142, 5.045, 22.284], [2.392, 9.184, 22.01], [7.628, 5.497, 20.19], [9.394, 1.21, 21.82], [4.141, 0.059, 20.063], [7.641, 6.411, 23.756], [2.326, 0.192, 18.168], [2.491, 1.558, 19.649], [2.302, 8.204, 17.973], [7.659, 10.488, 20.122], [4.142, 3.606, 23.817], [0.922, 6.858, 16.865], [4.154, 9.415, 18.31], [9.35, 6.463, 19.685], [8.132, 0.118, 16.038], [4.289, 4.086, 18.16], [9.745, 1.431, 15.931], [9.997, 3.024, 17.16], [9.61, 4.496, 15.663], [0.448, 10.216, 15.451], [4.345, 5.413, 12.544], [1.059, 6.166, 14.004], [2.05, 4.189, 12.901], [2.018, 7.688, 15.355], [8.201, 2.776, 15.106], [10.143, 4.66, 13.588], [7.272, 2.867, 13.102], [6.024, 3.69, 14.292], [6.48, 6.621, 16.451], [9.271, 8.817, 15.275], [7.638, 4.994, 16.081], [6.218, 10.042, 15.042], [7.96, 7.862, 19.209], [10.002, 6.977, 15.06]]}, "structure_after_r2SCAN": {"cell_angstrom": [10.5, 10.5, 29.0], "elements": "O Si O Si O O Si Si O Si O Si O O O O Si O O O O Si Si O O O Si O O O O O Si O O O O Si O O O O Si O O Si Si Si O O O Si O O Si O O O O O O Si Si O O O O O Si Si Si Si O Hf O O Hf O O O Hf Hf O O O Hf O Hf O Hf O O Hf O O O O Hf O O O O O Hf Hf O O Hf Hf O O Hf Hf O Hf O O Hf O O O O O O O O Hf O Hf O Hf O O O O O O Hf O O O Hf Hf Hf O Sm Sc O Sc O O Sc O O O O Sc O Sc Sc O Sm O O", "tags": "00111000011111000101011110011001010101110110101111110011011000000000001111222222211212111121222212111111212122222222212111122221112212121111211111111111111111111111", "positions_angstrom": [[10.264, 2.8, 5.453], [2.263, 7.018, 6.997], [5.461, 6.498, 14.802], [7.471, 0.128, 12.223], [3.694, 8.321, 10.684], [3.798, 2.827, 8.242], [10.419, 5.594, 7.492], [8.931, 3.667, 5.961], [3.517, 6.931, 5.994], [5.484, 6.581, 13.2], [6.062, 2.175, 9.564], [4.42, 2.459, 9.701], [7.837, 4.189, 11.539], [4.202, 0.858, 10.112], [2.628, 7.058, 8.577], [5.298, 7.05, 7.818], [6.586, 6.3, 8.41], [2.411, 7.4, 12.611], [7.691, 7.498, 8.475], [8.831, 6.536, 10.627], [1.378, 5.684, 6.814], [9.995, 1.581, 11.126], [3.538, 8.503, 12.309], [9.256, 2.214, 9.845], [0.374, 0.255, 10.882], [4.754, 1.205, 6.3], [3.985, 2.627, 6.638], [6.782, 10.314, 10.773], [4.191, 10.082, 15.894], [5.816, 10.239, 8.271], [1.142, 0.468, 6.083], [4.996, 8.146, 12.946], [9.658, 3.0, 8.523], [3.104, 9.909, 13.018], [2.437, 2.69, 6.089], [6.419, 1.08, 13.051], [10.167, 6.987, 8.269], [7.52, 5.703, 11.165], [3.922, 3.488, 10.838], [7.938, 9.507, 13.269], [7.506, 3.908, 5.175], [1.136, 8.153, 10.441], [5.785, 0.529, 9.694], [3.308, 9.922, 7.393], [0.421, 2.685, 11.816], [5.055, 7.336, 6.23], [0.407, 9.481, 9.876], [9.04, 7.488, 9.33], [6.426, 5.754, 9.929], [8.72, 1.23, 12.095], [9.362, 9.016, 9.736], [3.329, 4.763, 11.664], [1.452, 8.335, 6.489], [1.031, 9.946, 8.489], [2.513, 7.307, 10.151], [6.143, 3.278, 16.718], [5.306, 8.948, 6.007], [2.566, 5.747, 10.641], [6.931, 6.463, 12.48], [5.923, 6.235, 5.365], [10.247, 4.506, 8.675], [1.723, 9.815, 7.068], [6.281, 4.722, 5.936], [6.855, 5.044, 7.426], [4.933, 3.802, 6.008], [8.547, 2.899, 7.344], [9.44, 5.187, 6.271], [0.447, 2.175, 7.938], [0.943, 2.064, 6.368], [4.836, 10.209, 6.965], [7.015, 3.817, 15.494], [0.76, 3.587, 13.114], [1.23, 5.41, 15.559], [2.475, 9.88, 14.874], [0.862, 6.795, 23.43], [0.857, 9.237, 23.492], [9.612, 2.849, 23.069], [2.608, 6.844, 21.472], [4.358, 6.794, 23.429], [2.609, 1.597, 21.488], [2.608, 8.09, 23.061], [6.15, 7.14, 19.346], [10.095, 6.002, 17.559], [9.608, 9.569, 21.679], [0.844, 5.602, 19.84], [6.111, 2.849, 23.07], [6.174, 0.532, 17.683], [6.24, 1.79, 19.336], [10.188, 8.751, 16.983], [2.663, 7.112, 19.417], [6.106, 6.848, 21.471], [2.539, 3.232, 17.762], [0.861, 5.432, 21.954], [2.609, 4.315, 21.672], [7.86, 9.237, 23.494], [0.86, 3.994, 23.488], [6.012, 8.561, 17.732], [9.609, 8.093, 23.062], [6.057, 5.993, 17.792], [4.306, 8.281, 19.505], [7.861, 2.905, 19.243], [7.631, 8.622, 15.87], [4.559, 2.895, 19.325], [0.887, 9.818, 18.288], [4.359, 10.684, 21.97], [0.736, 8.153, 19.456], [9.612, 6.845, 21.475], [0.957, 4.383, 18.093], [7.86, 10.685, 21.972], [6.111, 4.32, 21.675], [7.861, 1.552, 23.447], [2.61, 2.847, 23.07], [0.859, 10.684, 21.97], [9.613, 4.315, 21.67], [7.863, 5.431, 21.951], [0.863, 1.55, 23.446], [4.357, 9.235, 23.49], [9.527, 1.902, 19.446], [4.361, 1.549, 23.445], [0.568, 2.785, 14.484], [4.315, 5.759, 19.787], [0.762, 2.955, 19.531], [0.871, 0.459, 19.919], [6.11, 9.573, 21.682], [7.863, 3.994, 23.484], [6.11, 1.601, 21.488], [6.109, 8.091, 23.061], [2.407, 5.956, 17.767], [7.891, 9.83, 17.733], [9.762, 0.649, 17.868], [4.359, 5.431, 21.953], [2.608, 9.57, 21.679], [7.853, 5.853, 19.884], [9.61, 1.596, 21.489], [4.366, 0.427, 19.747], [7.858, 6.797, 23.425], [2.516, 0.527, 17.872], [2.681, 1.912, 19.328], [2.476, 8.528, 17.688], [7.876, 10.858, 19.749], [4.359, 3.992, 23.486], [1.057, 7.199, 16.571], [4.333, 9.74, 18.039], [9.552, 6.826, 19.374], [8.328, 0.386, 15.833], [4.444, 4.462, 17.741], [9.908, 1.666, 15.804], [10.109, 3.33, 17.002], [9.8, 4.698, 15.402], [0.564, 10.5, 15.101], [4.509, 5.521, 12.444], [1.178, 6.414, 13.749], [2.237, 4.287, 12.809], [2.163, 8.006, 15.073], [8.368, 2.967, 14.9], [10.302, 4.896, 13.314], [7.4, 2.947, 12.946], [6.163, 3.832, 14.115], [6.739, 6.884, 16.194], [9.372, 9.115, 14.936], [7.834, 5.234, 15.759], [6.276, 10.356, 14.975], [8.153, 8.21, 18.938], [10.172, 7.292, 14.776]]}, "notes_on_the_results": {"known_limit": "Where our DFT code holds a lanthanide's 4f shell in the core, it uses pslibrary's PAW files with an added f projector. That projector was set by agreement with VASP, so a repeat in VASP isn't wholly independent. "}, "run_times": ["melt and quench of 2 cells with the learned potential PET-MAD, 64 runs (164 atoms): 2,531 to 5,647 s each on 4 vCPUs (AMD EPYC, Intel Xeon).", "r²SCAN relaxation in our DFT code, 128 runs (164 atoms): 131 to 772 s each on 16 vCPUs (AMD EPYC, Intel Xeon).", "HSE06 single point in our DFT code, 4 runs (164 atoms): 539 to 1,003 s each on 16 vCPUs (AMD EPYC, Intel Xeon)."]}